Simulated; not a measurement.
{"material": "amorphous Sc₀.₇Mg₀.₃O₁.₃₅ on monolayer WS₂", "family": "amorphous insulators on monolayer channels", "design": {"channel": "WS2", "host": "Sc", "guest": "Mg", "share": 0.3, "nitrogen": 0}, "what": "one periodic stack of amorphous Sc₀.₇Mg₀.₃O₁.₃₅ and monolayer WS₂, with two interfaces", "formula": "Mg16Sc38W12H8O77S24", "method": "A stack is periodic, with one perfect trigonal prismatic sheet of 12 formula units between the two faces of a film of the insulator. The film was melted and quenched alone by the learned potential PET-MAD, with every mass set to 25 u, and four hydrogens on each face, which extra anions balance (two H₂O in an oxide). Restraints kept it within 21 Å, the anions apart, and each hydrogen on an anion near its face. That potential, with D3's dispersion, laid the sheet on the film and set the stack's height. Then r²SCAN+rVV10 relaxed its atoms for up to about eight steps at Γ, and r²SCAN at one other k-point lined up the sheet and the film's middle by the potentials at their atoms. The insulator's edges are medians over 6 cells of the glass alone, which PET-MAD quenched and r²SCAN relaxed. They are from PBE0 with 1/ε∞ of exact exchange, in one snapshot of PET-MAD's zero-point and 300 K vibrations. The sheet is cut from the 2H crystal, as r²SCAN+rVV10 relaxes that. Its edges are the free sheet's in HSE06, each moved as spin–orbit coupling moves r²SCAN's. The code is our DFT code, but for the crystal, the spin–orbit shifts and the glass's ε∞, which are VASP's.", "check_against_measurements": {"summary": "This method failed its check, against 20 barriers for holes by photoemission on MoS₂ and WS₂ of one or more layers. A change of insulator was 1.31 eV off (root mean square), where 0.5 was allowed and predicting no change gives 1.28. The values were 1.0 eV off, and the worst, one each of TiO₂ and ZnO, 2.5 eV. Three changes of channel on silica were 0.95 eV off, against 0.57. Six conduction edges by internal photoemission were from 0.4 eV too low to 1.4 eV too high. These figures are from before hydrogen was tethered to the anions in the melt. The channel's gap, which the barrier for electrons subtracts, is unchecked, as are the density, the permittivity and the bonds.", "properties": {}}, "caveats": ["The barriers rest on the dipoles of the film's faces, which the potential and the assumed amount of hydrogen set, and the standard errors leave that out. The potential feels no long-range field, and nothing keeps a film unpolarised. So a stack's barriers are for the film's middle, between faces whose own can differ by 2 eV. An insulator that is grown on a sheet may meet it quite differently, and its screening of the sheet's gap isn't included.", "A stack has a gap if r²SCAN gives it over 0.3 eV at its one k-point. The others are averaged in, and the mean is unsound if they are the majority.", "By our own rule, a cell is partly crystallised if its cations' strongest Bragg peak is over half a perfect crystal's. Glassy ones have 0.15 to 0.4 of it, and some lie between.", "The hybrid's gaps of these glasses can miss those of real films by about 2 eV either way. Silica's is 9.9 eV against a measured 8.9 (Afanas'ev and Stesmans, 2000).", "The quick quench leaves defects in some films, such as molecules of water, or silicon with under four anions."], "this_stack": {"electron_barrier_ev": 2.357, "hole_barrier_ev": 1.398, "r2scan_gap_at_one_k_point_ev": 2.369}, "mean_of_all_stacks": {"electron_barrier_ev": 2.591, "hole_barrier_ev": 1.164, "percent_with_a_gap": 100.0}, "partly_crystallised": false, "strongest_bragg_peak_of_the_cations": 0.318, "closest_pair_across_without_hydrogen": {"atoms": "S–O", "angstrom": 2.76}, "hydrogens_on_no_anion": 0, "oxygens_with_two_or_more_hydrogens": 0, "quench_ps": 14.7, "structure_from_learned_potential": {"lattice_angstrom": [[10.97, 0.0, 0.0], [-5.485, 9.5, 0.0], [0.0, 0.0, 23.582]], "sites_fractional": [["W", 0.1476, 0.6787, 0.064], ["S", 0.8111, 0.341, 0.0016], ["S", 0.8146, 0.3448, 0.1319], ["W", 0.3145, 0.0097, 0.0648], ["S", 0.9793, 0.6745, 0.9981], ["S", 0.9817, 0.6779, 0.131], ["W", 0.1465, 0.1758, 0.0648], ["S", 0.8136, 0.8436, 0.9976], ["S", 0.8139, 0.8427, 0.1299], ["W", 0.3149, 0.5105, 0.0643], ["S", 0.9802, 0.1768, 0.9987], ["S", 0.9809, 0.1767, 0.1318], ["W", 0.4814, 0.8434, 0.0644], ["S", 0.1465, 0.509, 0.9985], ["S", 0.1476, 0.5133, 0.1287], ["W", 0.4811, 0.3435, 0.0652], ["S", 0.1481, 0.0101, 0.9981], ["S", 0.1452, 0.0073, 0.1296], ["W", 0.6466, 0.6763, 0.064], ["S", 0.3136, 0.3423, 0.9986], ["S", 0.3131, 0.343, 0.1306], ["W", 0.8136, 0.0097, 0.0649], ["S", 0.4799, 0.6761, 0.9979], ["S", 0.4803, 0.6766, 0.1309], ["W", 0.6464, 0.1748, 0.0666], ["S", 0.3148, 0.8442, 0.9978], ["S", 0.3151, 0.8436, 0.1303], ["W", 0.8137, 0.5108, 0.0654], ["S", 0.482, 0.1766, 0.9994], ["S", 0.4806, 0.1772, 0.1319], ["W", 0.9797, 0.8418, 0.0638], ["S", 0.6473, 0.5089, 0.9982], ["S", 0.6474, 0.5114, 0.1311], ["W", 0.9802, 0.3423, 0.0653], ["S", 0.6477, 0.0114, 0.9989], ["S", 0.6473, 0.0083, 0.132], ["O", 0.4552, 0.5194, 0.5123], ["Mg", 0.1878, 0.5639, 0.3675], ["Sc", 0.3345, 0.384, 0.441], ["O", 0.8239, 0.2769, 0.2654], ["O", 0.3874, 0.8442, 0.4743], ["Sc", 0.8171, 0.8802, 0.4778], ["Sc", 0.2427, 0.0382, 0.6442], ["O", 0.826, 0.6677, 0.6722], ["Sc", 0.6385, 0.506, 0.3171], ["O", 0.9056, 0.3294, 0.767], ["O", 0.9581, 0.3463, 0.5412], ["Sc", 0.5847, 0.4441, 0.8118], ["O", 0.1196, 0.2725, 0.4549], ["Sc", 0.3679, 0.3273, 0.5728], ["O", 0.0491, 0.012, 0.6594], ["Mg", 0.7402, 0.487, 0.6243], ["O", 0.0048, 0.013, 0.5282], ["O", 0.8429, 0.4992, 0.4306], ["Sc", 0.8304, 0.1162, 0.7319], ["O", 0.5052, 0.9187, 0.3604], ["O", 0.3764, 0.9451, 0.8141], ["Sc", 0.4483, 0.4436, 0.6912], ["O", 0.8501, 0.0736, 0.3204], ["Sc", 0.6901, 0.5428, 0.4612], ["O", 0.0193, 0.3766, 0.3566], ["O", 0.7563, 0.8419, 0.6103], ["O", 0.5842, 0.2621, 0.8246], ["O", 0.1333, 0.7128, 0.3655], ["Sc", 0.2187, 0.8112, 0.5293], ["O", 0.8371, 0.5398, 0.3056], ["O", 0.0929, 0.283, 0.8615], ["Mg", 0.0466, 0.9891, 0.7476], ["Sc", 0.6107, 0.6562, 0.5712], ["Mg", 0.4985, 0.2093, 0.2562], ["Sc", 0.4703, 0.2165, 0.3903], ["O", 0.6766, 0.8618, 0.4125], ["O", 0.4958, 0.6446, 0.6498], ["Mg", 0.8824, 0.6976, 0.7553], ["Sc", 0.221, 0.2869, 0.7988], ["O", 0.9211, 0.854, 0.8109], ["O", 0.9735, 0.0117, 0.4108], ["O", 0.7817, 0.6979, 0.5247], ["O", 0.2932, 0.2572, 0.6564], ["Sc", 0.8848, 0.4648, 0.5148], ["Sc", 0.1757, 0.0663, 0.3234], ["O", 0.6781, 0.4069, 0.5226], ["Sc", 0.3884, 0.744, 0.6569], ["O", 0.0708, 0.6405, 0.494], ["O", 0.647, 0.6979, 0.3201], ["Mg", 0.0305, 0.6987, 0.6547], ["O", 0.7537, 0.1817, 0.3971], ["O", 0.5519, 0.4639, 0.6145], ["Mg", 0.5385, 0.2016, 0.5262], ["O", 0.4062, 0.441, 0.8361], ["O", 0.1783, 0.3313, 0.5779], ["Mg", 0.9046, 0.2525, 0.8455], ["O", 0.126, 0.8519, 0.5959], ["Mg", 0.3299, 0.9191, 0.4123], ["O", 0.2922, 0.6751, 0.5686], ["O", 0.4254, 0.7786, 0.7431], ["Mg", 0.8455, 0.2927, 0.6173], ["O", 0.8321, 0.735, 0.4171], ["O", 0.1481, 0.6053, 0.7975], ["O", 0.2846, 0.454, 0.7387], ["O", 0.7159, 0.3221, 0.6665], ["O", 0.2914, 0.1259, 0.2434], ["Sc", 0.7012, 0.9907, 0.5817], ["O", 0.5243, 0.0413, 0.254], ["Sc", 0.5103, 0.7317, 0.3626], ["O", 0.665, 0.1561, 0.572], ["O", 0.3339, 0.0229, 0.3436], ["Sc", 0.4044, 0.6817, 0.4976], ["Sc", 0.005, 0.7113, 0.4272], ["Sc", 0.4113, 0.1255, 0.7771], ["O", 0.5307, 0.9277, 0.6306], ["Sc", 0.0237, 0.7161, 0.2926], ["O", 0.5675, 0.7879, 0.839], ["Sc", 0.8318, 0.8731, 0.351], ["Mg", 0.8272, 0.3863, 0.3601], ["Sc", 0.6721, 0.1021, 0.3152], ["O", 0.9989, 0.8772, 0.3126], ["O", 0.3615, 0.0142, 0.6998], ["O", 0.802, 0.5233, 0.7951], ["Mg", 0.9504, 0.8817, 0.5945], ["O", 0.6301, 0.1062, 0.7351], ["Sc", 0.5488, 0.1162, 0.6503], ["Sc", 0.0083, 0.275, 0.2834], ["O", 0.0766, 0.813, 0.7289], ["Sc", 0.3584, 0.8843, 0.2888], ["O", 0.1784, 0.6494, 0.6797], ["O", 0.6007, 0.8143, 0.523], ["Sc", 0.1177, 0.4892, 0.5915], ["O", 0.35, 0.5828, 0.4154], ["O", 0.811, 0.0708, 0.4895], ["O", 0.4958, 0.3917, 0.2628], ["O", 0.9056, 0.4016, 0.8883], ["O", 0.1971, 0.437, 0.2439], ["O", 0.7696, 0.0664, 0.8222], ["O", 0.23, 0.1157, 0.7885], ["Sc", 0.1505, 0.0818, 0.4637], ["Sc", 0.4378, 0.6228, 0.7946], ["Sc", 0.6977, 0.7556, 0.6876], ["O", 0.1422, 0.2141, 0.2963], ["O", 0.1686, 0.9046, 0.4597], ["Sc", 0.2372, 0.7942, 0.7597], ["Sc", 0.9385, 0.18, 0.4051], ["Mg", 0.7694, 0.8887, 0.8237], ["O", 0.2759, 0.1983, 0.3917], ["O", 0.341, 0.6754, 0.3053], ["O", 0.5384, 0.4376, 0.4002], ["Sc", 0.1048, 0.4689, 0.734], ["O", 0.0439, 0.1851, 0.7429], ["Sc", 0.5534, 0.9454, 0.7987], ["Mg", 0.3, 0.3237, 0.2441], ["Sc", 0.0859, 0.2129, 0.6557], ["O", 0.3425, 0.2388, 0.4966], ["Mg", 0.0105, 0.2055, 0.5263], ["O", 0.5009, 0.1105, 0.4504], ["O", 0.0351, 0.374, 0.6592], ["O", 0.045, 0.7573, 0.8666], ["O", 0.185, 0.7979, 0.245], ["O", 0.7806, 0.9141, 0.738], ["O", 0.5919, 0.6054, 0.7533], ["Sc", 0.622, 0.0096, 0.4459], ["O", 0.6163, 0.2724, 0.3295], ["O", 0.9345, 0.5296, 0.5993], ["Sc", 0.7222, 0.3243, 0.7531], ["O", 0.5163, 0.3354, 0.7371], ["Mg", 0.9788, 0.5673, 0.8414], ["O", 0.4088, 0.1415, 0.5919], ["O", 0.8535, 0.1196, 0.6403], ["H", 0.2432, 0.0515, 0.216], ["H", 0.1919, 0.4866, 0.2109], ["H", 0.3084, 0.6023, 0.276], ["H", 0.8135, 0.3546, 0.2524], ["H", 0.8163, 0.3774, 0.9047], ["H", 0.1396, 0.3381, 0.8945], ["H", 0.1353, 0.8174, 0.8819], ["H", 0.979, 0.8296, 0.8386]]}, "structure_after_r2scan": {"lattice_angstrom": [[10.97, 0.0, 0.0], [-5.485, 9.5, 0.0], [0.0, 0.0, 23.582]], "sites_fractional": [["W", 0.0856, 0.6308, 0.0518], ["S", 0.7485, 0.2924, 0.9874], ["S", 0.7513, 0.296, 0.1199], ["W", 0.2522, 0.9629, 0.0526], ["S", 0.9179, 0.6294, 0.9857], ["S", 0.9191, 0.6297, 0.1189], ["W", 0.0852, 0.1293, 0.053], ["S", 0.7524, 0.7968, 0.9855], ["S", 0.7516, 0.7956, 0.1188], ["W", 0.2529, 0.4634, 0.0528], ["S", 0.9187, 0.1297, 0.9862], ["S", 0.9181, 0.1293, 0.1196], ["W", 0.419, 0.7959, 0.052], ["S", 0.0857, 0.4624, 0.9865], ["S", 0.0845, 0.4644, 0.1181], ["W", 0.42, 0.296, 0.0527], ["S", 0.0856, 0.9636, 0.986], ["S", 0.0849, 0.9619, 0.1193], ["W", 0.5854, 0.6293, 0.0519], ["S", 0.2528, 0.2957, 0.9868], ["S", 0.2535, 0.2965, 0.1194], ["W", 0.7517, 0.9628, 0.0526], ["S", 0.4182, 0.6287, 0.9854], ["S", 0.4199, 0.6302, 0.119], ["W", 0.5843, 0.1278, 0.0536], ["S", 0.2529, 0.7972, 0.9854], ["S", 0.2527, 0.7959, 0.1185], ["W", 0.7519, 0.4623, 0.0525], ["S", 0.4194, 0.1292, 0.9861], ["S", 0.4186, 0.1291, 0.1196], ["W", 0.9187, 0.7962, 0.0524], ["S", 0.5857, 0.4621, 0.9854], ["S", 0.5864, 0.4637, 0.1189], ["W", 0.9174, 0.2955, 0.0528], ["S", 0.5856, 0.9633, 0.9858], ["S", 0.5848, 0.9608, 0.1195], ["O", 0.4755, 0.5338, 0.5155], ["Mg", 0.2014, 0.5746, 0.3718], ["Sc", 0.3509, 0.3962, 0.4451], ["O", 0.8359, 0.2839, 0.2661], ["O", 0.4052, 0.8554, 0.4751], ["Sc", 0.8332, 0.8919, 0.4814], ["Sc", 0.2635, 0.0516, 0.6469], ["O", 0.8467, 0.6878, 0.6735], ["Sc", 0.6481, 0.5079, 0.3198], ["O", 0.9257, 0.3452, 0.771], ["O", 0.9777, 0.3602, 0.5459], ["Sc", 0.6058, 0.4655, 0.8159], ["O", 0.1356, 0.2842, 0.4581], ["Sc", 0.3867, 0.3401, 0.5772], ["O", 0.0671, 0.0212, 0.6638], ["Mg", 0.7604, 0.5039, 0.6255], ["O", 0.0182, 0.0235, 0.5322], ["O", 0.8589, 0.5128, 0.4341], ["Sc", 0.8506, 0.1347, 0.7363], ["O", 0.5154, 0.9256, 0.3618], ["O", 0.4087, 0.9671, 0.8213], ["Sc", 0.4665, 0.4561, 0.6959], ["O", 0.8626, 0.0813, 0.3224], ["Sc", 0.7067, 0.5556, 0.466], ["O", 0.0315, 0.39, 0.3592], ["O", 0.7706, 0.8549, 0.6157], ["O", 0.6125, 0.2897, 0.8314], ["O", 0.1538, 0.7298, 0.367], ["Sc", 0.2377, 0.8239, 0.5309], ["O", 0.8503, 0.5493, 0.3086], ["O", 0.1129, 0.3069, 0.8651], ["Mg", 0.0837, 0.0076, 0.7503], ["Sc", 0.6264, 0.6703, 0.5763], ["Mg", 0.489, 0.2024, 0.2672], ["Sc", 0.486, 0.2292, 0.3955], ["O", 0.6892, 0.8707, 0.4151], ["O", 0.5109, 0.6595, 0.6549], ["Mg", 0.9046, 0.712, 0.7539], ["Sc", 0.24, 0.2982, 0.8038], ["O", 0.9363, 0.8708, 0.8072], ["O", 0.9941, 0.0242, 0.4117], ["O", 0.7981, 0.7114, 0.5301], ["O", 0.3113, 0.2684, 0.6611], ["Sc", 0.9063, 0.4797, 0.5184], ["Sc", 0.1832, 0.0775, 0.3309], ["O", 0.699, 0.4222, 0.528], ["Sc", 0.4029, 0.7588, 0.6632], ["O", 0.0888, 0.6547, 0.4949], ["O", 0.6608, 0.7038, 0.3235], ["Mg", 0.0558, 0.7131, 0.6569], ["O", 0.7666, 0.1902, 0.3979], ["O", 0.5698, 0.4797, 0.6191], ["Mg", 0.5599, 0.2158, 0.5303], ["O", 0.4236, 0.454, 0.8411], ["O", 0.197, 0.3425, 0.5822], ["Mg", 0.9233, 0.271, 0.8504], ["O", 0.1491, 0.8662, 0.5984], ["Mg", 0.3461, 0.9301, 0.4129], ["O", 0.3097, 0.69, 0.5709], ["O", 0.4303, 0.7863, 0.7496], ["Mg", 0.863, 0.3041, 0.6207], ["O", 0.8481, 0.749, 0.4223], ["O", 0.1713, 0.609, 0.8043], ["O", 0.3021, 0.4621, 0.7433], ["O", 0.7374, 0.341, 0.6697], ["O", 0.2855, 0.1266, 0.2437], ["Sc", 0.7147, 0.0016, 0.588], ["O", 0.5328, 0.0489, 0.2563], ["Sc", 0.5236, 0.7397, 0.365], ["O", 0.6842, 0.1688, 0.5758], ["O", 0.3514, 0.0405, 0.3434], ["Sc", 0.4233, 0.6953, 0.5011], ["Sc", 0.0221, 0.7257, 0.4294], ["Sc", 0.4412, 0.145, 0.7833], ["O", 0.5473, 0.9433, 0.6373], ["Sc", 0.0369, 0.7251, 0.2953], ["O", 0.584, 0.7979, 0.8445], ["Sc", 0.8438, 0.8806, 0.3538], ["Mg", 0.8406, 0.3962, 0.3646], ["Sc", 0.6855, 0.1116, 0.3171], ["O", 0.0112, 0.8842, 0.316], ["O", 0.3835, 0.038, 0.7046], ["O", 0.8262, 0.5454, 0.7978], ["Mg", 0.9638, 0.8886, 0.5992], ["O", 0.6481, 0.1297, 0.7414], ["Sc", 0.5683, 0.1345, 0.6554], ["Sc", 0.018, 0.2829, 0.2876], ["O", 0.1021, 0.8237, 0.7314], ["Sc", 0.3693, 0.889, 0.2915], ["O", 0.1911, 0.6471, 0.6791], ["O", 0.6206, 0.8311, 0.5267], ["Sc", 0.1368, 0.5037, 0.5983], ["O", 0.3651, 0.5937, 0.4187], ["O", 0.8327, 0.0873, 0.4883], ["O", 0.4972, 0.3903, 0.2671], ["O", 0.8974, 0.4135, 0.8892], ["O", 0.1956, 0.427, 0.2365], ["O", 0.7916, 0.0838, 0.8289], ["O", 0.2555, 0.1297, 0.7956], ["Sc", 0.1676, 0.0943, 0.4686], ["Sc", 0.4487, 0.6343, 0.8006], ["Sc", 0.7088, 0.7708, 0.693], ["O", 0.1591, 0.2323, 0.305], ["O", 0.1865, 0.9182, 0.4613], ["Sc", 0.2508, 0.8091, 0.7765], ["Sc", 0.9539, 0.1893, 0.4092], ["Mg", 0.7851, 0.9035, 0.8276], ["O", 0.2924, 0.2094, 0.397], ["O", 0.3498, 0.6765, 0.307], ["O", 0.5548, 0.4483, 0.4044], ["Sc", 0.1255, 0.4806, 0.7373], ["O", 0.0611, 0.1907, 0.7476], ["Sc", 0.5789, 0.9572, 0.7992], ["Mg", 0.3028, 0.3229, 0.2458], ["Sc", 0.1043, 0.2229, 0.6592], ["O", 0.359, 0.2514, 0.5009], ["Mg", 0.0287, 0.2197, 0.5298], ["O", 0.5185, 0.1223, 0.4542], ["O", 0.0497, 0.3782, 0.6639], ["O", 0.1017, 0.7897, 0.8505], ["O", 0.1972, 0.8079, 0.2462], ["O", 0.751, 0.9243, 0.7442], ["O", 0.6063, 0.6186, 0.7573], ["Sc", 0.6381, 0.0206, 0.4486], ["O", 0.6294, 0.2835, 0.3332], ["O", 0.9564, 0.546, 0.6022], ["Sc", 0.7447, 0.346, 0.7563], ["O", 0.5389, 0.3516, 0.7423], ["Mg", 0.9989, 0.5818, 0.8432], ["O", 0.4301, 0.1588, 0.5956], ["O", 0.8673, 0.1293, 0.6461], ["H", 0.2407, 0.0383, 0.2233], ["H", 0.1879, 0.4774, 0.2045], ["H", 0.3201, 0.6088, 0.276], ["H", 0.8207, 0.3604, 0.2557], ["H", 0.798, 0.3798, 0.8821], ["H", 0.1687, 0.3733, 0.8941], ["H", 0.1657, 0.8448, 0.8804], ["H", 0.0001, 0.8528, 0.8321]]}, "definitions": "The barrier for holes is the channel's valence edge less the insulator's, and that for electrons is the insulator's conduction edge less the channel's. By our own rule, the glass's valence edge passes over one filled level for every 20 anions, which in oxides usually puts it 0.2 to 0.7 eV under the highest, and with nitrogen can put it further. Its conduction edge passes over up to as many empty levels that are spread over fewer than ten atoms.", "run_times": ["r²SCAN and HSE06 on the channel in our DFT code, 2 runs (3 to 12 atoms): 22 to 28 s each on 16 vCPUs (AMD EPYC, Intel Xeon).", "melt, quench and vibrations of the glass with PET-MAD, 6 runs (113 atoms): 2,331 to 2,720 s each on 4 vCPUs (AMD EPYC).", "r²SCAN relaxation of the glass in our DFT code, 6 runs (113 atoms): 90 to 636 s each on 16 vCPUs (AMD EPYC).", "levels of the glass in our DFT code, once with HSE06 and twice with dielectric-dependent PBE0, 6 runs (113 atoms): 336 to 521 s each on 16 vCPUs (AMD EPYC).", "melt and quench of the film with PET-MAD, 16 runs (139 atoms): 885 to 2,662 s each on 4 vCPUs (AMD EPYC, Intel Xeon).", "relaxation of the sheet on the film with PET-MAD and D3, 16 runs (175 atoms): 467 to 805 s each on 4 vCPUs (AMD EPYC).", "r²SCAN+rVV10 relaxation of the stack in our DFT code, 16 runs (175 atoms): 71 to 154 s each on 16 vCPUs (AMD EPYC, Intel Xeon)."]}